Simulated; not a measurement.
{"film": "amorphous In–Ga–Sn–Zn oxide (In:Ga:Sn:Zn = 2:1:1:2)", "defect": "a proton", "series": "Protons in whole cells of amorphous oxides, from film to film", "method": "Plane-wave PAW DFT in our DFT code, at the one k-point (¼, ¼, ¼) and at the film's own fixed lattice. r²SCAN found the structures, with the middle of a smooth cutoff at 330 eV in the searches and then at 540 eV. HSE06, DD-PBE0 and HISS are single points at those structures, at 510 eV. DD-PBE0 has 1/ε∞ = 0.259 of exact exchange, by the film's calculated ε∞, and HISS is a double range-separated hybrid. An even number of electrons was relaxed without spin, and then tested for a lower magnetic state in r²SCAN, but not in the hybrids. \"HSE06, relaxed\" has each structure converged again in HSE06. The search alone was at the k-point (½, ½, ½). A site is named by the metals about its O in the perfect film. The proton was relaxed from three starts on every O, and from more on the lower ones, with no anneal of the film. The hydride was relaxed in holes throughout the cell, and again about the lowest. A minimum or a hop wasn't kept if its atoms that move over 0.5 Å are 20 or more, and form a chain across the cell, and so join their own images. A glass can relax for good when it's disturbed. So at low or limiting minima the defect was undone and the film relaxed, and any gain of over 0.05 eV was added back there, and at each minimum that is nearer to that film than to the first. That test can miss a gain, so a low site may still owe some of its depth to one. It can also find a gain that a form hadn't taken, which puts that form too high. At −1, H was also searched throughout the cell as a hydroxyl beside two electrons that metals trap, mostly by drawing two metals together as the O between them made way, or by making room for a lone pair on any Sn, Sb or Ge. That search was at (¼, ¼, ¼), and passed over any form whose undoing left the glass itself lower. Each such form has its own correction for images. It had no hops, so how fast it arises is unknown. Hops between those minima were then tried in rounds, the likeliest to carry the flow first, by nudged elastic bands or from guessed saddles, and each saddle was converged and relaxed down both sides. It gets the lesser of their gains, and lies no lower than either. A converged elastic band also joins its own ends, at its top, and a low one that failed to was run longer, with twice the images. A band can step over a narrow saddle or a gain, or pass through a minimum or a hop that spans the cell, and so may join its ends too low. The search paired only minima whose O lie within 3.5 Å in the perfect film, and tried at most two hops between two O. But the film can shift two O together, so a last stage also allowed pairs whose O lie further apart, and any hop that was guessed to be low. It tried those that were likely to lower the way across, in up to six rounds. The long-range barrier is the top of the lowest way that was found from a site to its own periodic image, over the cell's lowest site, without the zero-point energy. The diffusivity D is that of one defect in equilibrium on the whole periodic network, as the mean of three axes. The search aims at the lowest way in any direction, so D is often that of one channel, which repeats from cell to cell. Rates are from harmonic transition-state theory with quantum modes and no thermal expansion, times Skodje and Truhlar's tunnelling factor for a parabolic barrier. A prefactor is one saddle's rate divided by exp(−barrier/kT), so it includes the zero-point energy, which the barrier leaves out. Every method's rate has r²SCAN's prefactor, in which any other mode within 15 cm⁻¹ of zero counts as 15. The modes are the whole cell's, at the search's settings. A site's share of the time includes its vibrations' free energy, and a rate from the lowest site counts only for that site's share. Only the sites and saddles that matter most were converged at 540 eV, and have their own hybrids and modes. The rest keep the search's energies, moved as those moved on average, though a hybrid can reorder them by a few tenths of an eV. A step's free energy is never taken as lower than that of either end. Where unconverged minima more than halved D in that way, the weightiest were converged too. A missed hop would make D too low, and a missed deeper site too high. A real film also has rarer and deeper sites than one cell, and other defects that trap, so fewer defects should move more slowly there. A formation energy has the Fermi level at the same method's conduction edge, with the atoms at rest, counts O from ½O₂ and H from ½H₂, and has Kumagai and Oba's correction for a charge's images, as the mean over the cell's converged structures at that charge. The level is the Fermi level at which the lowest forms that were found at the two charges tie, wherever they lie in the cell. It's counted from that edge, so one in the gap is negative. D at the edge is for the Fermi level at the conduction edge, if the proton freely becomes the cell's lowest hydride or, where that was searched, its lowest hydroxyl beside two trapped electrons, which are assumed not to move. It counts H's own three modes in each. A hydride can in fact hop, which may raise it by several decades where the (+1/−1) level is in the gap, while a lower form at −1 would lower it. A metal counts as bonded to O and to H within 2.65 and 2.45 Å for In, 2.35 and 2.2 Å for Ga, 2.6 and 2.35 Å for Sn and 2.5 and 2.25 Å for Zn. A bond to O is broken or made if it passes that by 0.15 Å on both sides.", "film's_making": "The film is modelled by 6 cubic and periodic cells of 145 atoms, with no surface and no hydrogen of their own. They're fully oxidised (In at +3, Ga at +3, Sn at +4, Zn at +2), so no cation dopes them, and they have no carriers. A learned potential cooled each from a melt, at 30 K/ps from 1,900 to 700 K, at no pressure. Its cations began mixed at random, and cells so small can't show whether they would separate. 1 more of this film's cells was dropped for beginning to crystallise. r²SCAN relaxed the cells to zero pressure, though a cube keeps a shear stress, mostly of 1 to 2 GPa, and aged them: it put a vacancy (neutral, and +2) or a proton at each O, or a hydride beside each metal atom, relaxed, undid that and relaxed again, and kept forms that were over 0.04 eV lower with no O–O or metal–metal bond. A wider search can still find lower ones. A sputtered or ALD film isn't made so, and its structure may differ.", "known_errors": "The following tests are of the same methods in amorphous In–Ga–Zn oxides, and not in this film. In six cells of different compositions, r²SCAN's search went on with more starts at every O and about 70% more hops, but within its limits on which minima it pairs. That moved the barrier by at most 0.04 eV (3%), and D at 300 °C by at most 0.4 of a decade. An anneal by a learned potential, of 32 ps at up to 900 K, then led to a deeper site in two, by 0.12 and 0.18 eV (9 and 15% of the barrier, and about a decade in D), or in all six, by up to 0.5, if changes that span the cell count. In 14 cells the lowest site and the two weightiest saddles were converged again in a cell eight times as large, in r²SCAN at the lower cutoff and with no new search. The heights of 27 saddles moved by 0.12 eV (root mean square; 9% of the mean barrier), and by up to 0.3, while 1 didn't converge. None of those cells was of lowered density. Some of a site's depth in a hybrid may be a gain of the film's that r²SCAN lacks. The remaining tests were of single hops in such films. At the full cutoff and with opposite finite differences, 12 hops' r²SCAN prefactors moved by 0.08 of a decade (root mean square; 20%), but the harmonic approximation itself wasn't tested. At the same structures, 31 r²SCAN barriers differed in VASP by 0.05 eV (root mean square; 6%). Against the RPA at the same structures, 36 barriers of defects with H were on average 12% lower in r²SCAN, and 7 to 8% in HSE06 and DD-PBE0, while HISS's scattered by 12%. For 24 of bare vacancies, the root mean square difference was 5% in HSE06 and DD-PBE0, 10% in r²SCAN and 14% in HISS.", "lab_check": "Nothing that this method gives for defects in this film has been checked against measurements. Against six measured amorphous oxides with Sn or Mg, HSE06's gaps were on average 31% too narrow, and HISS's and DD-PBE0's 12 and 15% off (root mean squares). What follows is of the same method in oxides of In, Ga and Zn alone. For H⁺ in crystalline In₂O₃, HSE06's diffusivity at 450 °C was 6 times the measured one, within our bar of 30 times, but its activation energy was 44% (0.21 eV) too high, which misses our bar of 25%. In amorphous InGaZnO₄, HSE06's diffusivity (a geometric mean of eight cells) was off from four measured ones by a factor of 12 (from the logarithms' root mean square), within the bar of 30, being about 12 times too low at 100 °C and 19 times too high at 400. Its activation energy was 54% (0.44 eV) over the slope through those four, which misses the bar of 25%, and the other methods' were 46 to 68% over. The search was widened after the first comparison, in which HSE06 had a factor of 14 and 61%. The four are from one study, by way of a later paper's figure, of films rich in H whose ratio we took to be 1:1:1, and don't lie on one line: deuterium's slope up to 200 °C is 0.89 eV, and H's from 300 °C is 1.29. In crystalline ZnO, where we set no bar as measured slopes disagree, HSE06's diffusivity at 300 °C was about 85 times two measured ones, which traps may lower. Models of films' anneals and transistors' drift that were built on like calculations have missed their tests against measurements.", "cell": {"name": "cell 4", "atoms": "In20 Ga10 Sn10 Zn20 O85", "side_Å": 12.18, "film's_density_g/cm³": 6.36, "defects_per_cm³": "6e+20"}, "search": "387 relaxations and 360 tried hops gave 303 minima and 291 saddles that were kept. Of those, 5 sites and 8 tops were converged at 540 eV and kept, which in r²SCAN at 300 °C have 99% of the defect's time and 58% of the resistance. The main ones are given.", "lowest_sites": [{"site": "O 84 (In2Zn)", "hydrogen": [{"nearest_O_Å": 0.991, "next_O_Å": 1.73, "between_those_O_Å": 2.64, "nearest_O's_metals": "Zn at 2.08 Å (5 O), In at 2.13 Å (5 O), In at 2.42 Å (6 O)", "Bader_charge_e": 0.62}], "film's_change": {"furthest_move": "O by 0.23 Å"}, "over_the_lowest_eV": {"r²SCAN": 0.0, "HSE06": 0.0, "DD-PBE0": 0.0, "HISS": 0.0, "HSE06, relaxed": 0.0}, "share_of_the_defect's_time_in_r²SCAN": {"100 °C": "67%", "400 °C": "41%"}}, {"site": "O 84 (In2Zn)", "hydrogen": [{"nearest_O_Å": 1.016, "next_O_Å": 1.55, "between_those_O_Å": 2.53, "nearest_O's_metals": "Zn at 2.11 Å (5 O), In at 2.15 Å (5 O), In at 2.21 Å (5 O)", "Bader_charge_e": 0.64}], "film's_change": {"furthest_move": "Zn by 0.46 Å", "bonds_broken": "1 In–O", "bonds_made": "1 Zn–O"}, "over_the_lowest_eV": {"r²SCAN": 0.08, "HSE06": 0.06, "DD-PBE0": 0.06, "HISS": 0.06, "HSE06, relaxed": 0.05}, "share_of_the_defect's_time_in_r²SCAN": {"100 °C": "26%", "400 °C": "38%"}}, {"site": "O 116 (In2Sn)", "hydrogen": [{"nearest_O_Å": 1.044, "next_O_Å": 1.44, "between_those_O_Å": 2.47, "nearest_O's_metals": "In at 2.11 Å (6 O), In at 2.24 Å (6 O), Sn at 2.25 Å (6 O)", "Bader_charge_e": 0.64}], "film's_change": {"furthest_move": "O by 0.51 Å", "move_over_0.5_Å": "1 O", "bonds_broken": "1 In–O", "bonds_made": "1 Zn–O"}, "over_the_lowest_eV": {"r²SCAN": 0.09, "HSE06": 0.03, "DD-PBE0": 0.03, "HISS": 0.0, "HSE06, relaxed": 0.03}, "share_of_the_defect's_time_in_r²SCAN": {"100 °C": "5%", "400 °C": "8%"}}], "lowest_way_across_in_r²SCAN": {"steps": 13, "sites": "O 78 (InGaZn), O 126 (Zn4), O 62 (InGaZn), O 143 (In2Zn), O 89 (InSnZn), O 131 (InGaZn), O 78 (InGaZn)"}, "limiting_steps": [{"step": "the proton turns on its O", "top": "a saddle", "sites": ["InGaZn"], "H_moves_Å": 2.53, "film's_change": {"furthest_move": "Zn by 1.33 Å", "move_over_0.5_Å": "1 Zn and 2 O", "bonds_broken": "1 Sn–O and 1 Zn–O", "bonds_made": "1 Sn–O and 2 Zn–O"}, "hydrogen": [{"nearest_O_Å": 0.97, "next_O_Å": 2.03, "between_those_O_Å": 2.7, "nearest_O's_metals": "Zn at 1.96 Å (4 O), In at 2.08 Å (5 O)", "Bader_charge_e": 0.57}], "atoms_within_3.5_Å_of_the_moving_H_xyz": "H 0.00 0.00 0.00; O -0.93 -0.25 -0.15; O 0.59 1.66 1.02; Zn -0.78 0.09 -2.08; In -1.40 0.10 1.85; Zn 2.00 1.19 -0.24; O 1.24 0.50 -1.95; O 1.37 -1.68 1.72; Zn -0.10 3.30 -0.03; O 1.73 -2.38 -1.51; Zn 0.95 -3.14 0.41; O 3.32 -0.46 -0.33; O -2.27 -2.00 1.55; O -0.55 2.83 -1.88; Zn 1.67 1.50 2.64", "imaginary_wavenumber_cm⁻¹": 279, "over_the_lowest_site_eV": {"r²SCAN": 1.29, "HSE06": 1.26, "DD-PBE0": 1.26, "HISS": 1.29, "HSE06, relaxed": 1.26}, "prefactor_from_r²SCAN's_lowest_site_THz": {"100 °C": 50.0, "200 °C": 58.0, "300 °C": 64.0, "400 °C": 69.0}, "share_of_the_network's_resistance_in_r²SCAN": {"100 °C": "45%", "400 °C": "28%"}, "sets_the_barrier_in": ["r²SCAN"]}, {"step": "the proton moves to another O", "top": "a saddle", "sites": ["SnZn2", "GaZn2"], "H_moves_Å": 3.81, "film's_change": {"furthest_move": "Zn by 0.90 Å", "move_over_0.5_Å": "1 Zn and 2 O", "bonds_broken": "1 Zn–O", "bonds_made": "2 Zn–O"}, "hydrogen": [{"nearest_O_Å": 1.208, "next_O_Å": 1.25, "between_those_O_Å": 2.46, "nearest_O's_metals": "Zn at 1.98 Å (4 O), Sn at 2.14 Å (6 O), Zn at 2.31 Å (5 O)", "Bader_charge_e": 0.58}], "atoms_within_3.5_Å_of_the_moving_H_xyz": "H 0.00 0.00 0.00; O 1.02 -0.03 -0.65; O -1.07 -0.09 0.65; Zn 0.38 -1.91 -0.68; Ga -0.15 0.07 2.20; Zn 0.73 2.24 -0.32; O -1.31 -1.54 -1.59; O 1.69 0.31 1.93; In -1.79 0.41 -1.86; O -1.13 2.25 -1.17; Sn 2.91 -0.15 0.34; Zn -2.74 -1.41 0.19; O 0.44 -3.09 0.85; O 0.51 2.95 1.39", "imaginary_wavenumber_cm⁻¹": 897, "over_the_lowest_site_eV": {"r²SCAN": 1.41, "HSE06": 1.39, "DD-PBE0": 1.41, "HISS": 1.48, "HSE06, relaxed": 1.38}, "prefactor_from_r²SCAN's_lowest_site_THz": {"100 °C": 1200.0, "200 °C": 530.0, "300 °C": 330.0, "400 °C": 250.0}, "share_of_the_network's_resistance_in_r²SCAN": {"100 °C": "18%", "400 °C": "12%"}}, {"step": "the proton moves to another O", "top": "a saddle", "sites": ["InGaZn", "InGaZn"], "H_moves_Å": 1.62, "film's_change": {"furthest_move": "O by 0.79 Å", "move_over_0.5_Å": "1 O"}, "hydrogen": [{"nearest_O_Å": 1.194, "next_O_Å": 1.3, "between_those_O_Å": 2.49, "nearest_O's_metals": "Ga at 1.91 Å (5 O), Zn at 2.14 Å (5 O), In at 2.14 Å (5 O)", "Bader_charge_e": 0.61}], "atoms_within_3.5_Å_of_the_moving_H_xyz": "H 0.00 0.00 0.00; O 0.22 -1.17 -0.11; O -0.42 1.20 0.26; Ga -1.55 -1.49 0.53; Zn 0.33 2.05 -1.31; O -2.35 -0.39 -0.80; O -1.24 -0.66 2.15; In -0.15 1.50 2.28; Zn 2.04 -1.65 0.91; In 1.07 -1.86 -1.95; O 0.17 -0.23 -2.93; O 2.80 -1.04 -0.95; O -1.46 1.87 -2.17; O 2.38 1.85 -1.41; Sn -2.78 1.76 -0.64; O 2.51 -0.28 2.26", "imaginary_wavenumber_cm⁻¹": 961, "over_the_lowest_site_eV": {"r²SCAN": 1.27, "HSE06": 1.37, "DD-PBE0": 1.39, "HISS": 1.62, "HSE06, relaxed": 1.35}, "prefactor_from_r²SCAN's_lowest_site_THz": {"100 °C": 1000.0, "200 °C": 360.0, "300 °C": 200.0, "400 °C": 140.0}, "share_of_the_network's_resistance_in_r²SCAN": {"100 °C": "1%", "400 °C": "9%"}, "sets_the_barrier_in": ["HSE06", "DD-PBE0", "HSE06, relaxed"]}, {"step": "the proton moves to another O", "top": "a saddle", "sites": ["In2Zn", "InSn2"], "H_moves_Å": 1.39, "film's_change": {"furthest_move": "Sn by 0.50 Å", "bonds_broken": "1 Sn–O", "bonds_made": "1 Sn–O"}, "hydrogen": [{"nearest_O_Å": 1.218, "next_O_Å": 1.27, "between_those_O_Å": 2.41, "nearest_O's_metals": "Sn at 2.07 Å (6 O), In at 2.20 Å (6 O)", "Bader_charge_e": 0.6}], "atoms_within_3.5_Å_of_the_moving_H_xyz": "H 0.00 0.00 0.00; O 1.06 -0.02 0.60; O -1.21 -0.38 -0.14; In -0.27 -1.44 1.61; Zn -1.27 -1.56 -1.69; O 1.06 -1.63 -1.80; Sn 2.57 -0.92 -0.50; O -1.21 2.11 1.34; In -2.70 1.14 0.10; In 0.70 2.74 0.94; O -0.47 -3.19 0.47; O -0.52 -0.05 3.36; O 0.78 3.17 -1.06; O 3.09 0.96 -1.16; O -0.78 -0.40 -3.35", "imaginary_wavenumber_cm⁻¹": 1152, "over_the_lowest_site_eV": {"r²SCAN": 1.35, "HSE06": 1.4, "DD-PBE0": 1.41, "HISS": 1.51, "HSE06, relaxed": 1.39}, "prefactor_from_r²SCAN's_lowest_site_THz": {"100 °C": 2700.0, "200 °C": 990.0, "300 °C": 560.0, "400 °C": 390.0}, "share_of_the_network's_resistance_in_r²SCAN": {"100 °C": "1%", "400 °C": "2%"}, "sets_the_barrier_in": ["HISS"]}], "long-range_barrier_eV": {"r²SCAN": 1.29, "HSE06": 1.37, "DD-PBE0": 1.39, "HISS": 1.51, "HSE06, relaxed": 1.35}, "its_range_across_methods": {"eV": 0.22, "percent_of_their_mean": 16}, "that_barrier_plus_the_lowest_site's_formation_energy_eV": {"r²SCAN": -0.18, "HSE06": 0.05, "DD-PBE0": 0.4, "HISS": 0.53, "HSE06, relaxed": 0.07}, "level_(+1/−1)_between_the_lowest_forms,_with_H⁻_alone_at_−1,_from_the_conduction_edge_eV": {"r²SCAN": 1.37, "HSE06": 1.14, "DD-PBE0": 0.79, "HISS": 0.64, "HSE06, relaxed": 1.1}, "that_level_with_the_lower_of_H⁻_and_a_hydroxyl_beside_two_trapped_electrons_eV": {"r²SCAN": 1.1, "HSE06": 0.82, "DD-PBE0": 0.48, "HISS": 0.39, "HSE06, relaxed": 0.78}, "methods_agree_on_that_one's_sign": true, "note_on_it": "In r²SCAN it rests on a shallow trap, whose electrons the band may take in a larger cell.", "diffusivity": {"100 °C": {"log10_of_D_in_cm²/s": {"r²SCAN": -18.1, "HSE06": -18.4, "DD-PBE0": -18.5, "HISS": -20.0, "HSE06, relaxed": -18.3}, "range_in_decades": 1.9, "log10_of_D_at_the_edge": "the same", "proton's_over_deuteron's_in_r²SCAN": 1.5}, "200 °C": {"log10_of_D_in_cm²/s": {"r²SCAN": -14.5, "HSE06": -14.8, "DD-PBE0": -14.9, "HISS": -16.1, "HSE06, relaxed": -14.8}, "range_in_decades": 1.6, "log10_of_D_at_the_edge": "the same", "proton's_over_deuteron's_in_r²SCAN": 1.4}, "300 °C": {"log10_of_D_in_cm²/s": {"r²SCAN": -12.2, "HSE06": -12.5, "DD-PBE0": -12.6, "HISS": -13.5, "HSE06, relaxed": -12.4}, "range_in_decades": 1.4, "log10_of_D_at_the_edge": "the same", "proton's_over_deuteron's_in_r²SCAN": 1.4}, "400 °C": {"log10_of_D_in_cm²/s": {"r²SCAN": -10.6, "HSE06": -10.8, "DD-PBE0": -10.9, "HISS": -11.7, "HSE06, relaxed": -10.8}, "range_in_decades": 1.2, "log10_of_D_at_the_edge": "the same", "proton's_over_deuteron's_in_r²SCAN": 1.4}}, "Arrhenius_fit_of_D": {"activation_energy_eV": {"r²SCAN": 1.25, "HSE06": 1.25, "DD-PBE0": 1.26, "HISS": 1.37, "HSE06, relaxed": 1.25}, "log10_of_D0_in_cm²/s": {"r²SCAN": -1.2, "HSE06": -1.5, "DD-PBE0": -1.5, "HISS": -1.4, "HSE06, relaxed": -1.5}}, "notes": ["The defect was undone at 49 minima of charge +1, and the film gained under 0.05 eV at each."], "run_times": ["rough r²SCAN relaxations of a search, in our DFT code, 55 runs (145 atoms): 33 to 259 s each on 4 vCPUs (AMD EPYC, Intel Xeon).", "rough r²SCAN searches for saddles, from guesses or nudged elastic bands, with their descents, in our DFT code, 358 runs (146 atoms): 100 to 3,444 s each on 4 vCPUs (AMD EPYC, Intel Xeon).", "rough r²SCAN nudged elastic bands with twice the images, and their saddles and descents, in our DFT code (146 atoms): 739 s on 8 vCPUs (AMD EPYC).", "r²SCAN relaxation and single point, in our DFT code, 5 runs (146 atoms): 176 to 424 s each on 8 vCPUs (AMD EPYC, Intel Xeon).", "single points in HSE06, DD-PBE0, HISS, with the search for lower states, in our DFT code, 13 runs (146 atoms): 38 to 58 s each on one H100.", "HSE06 relaxation and single point, in our DFT code, 5 runs (146 atoms): 21 to 35 s each on one H100.", "the whole cell's rough r²SCAN force constants, by finite differences, in our DFT code, 13 runs (146 atoms): 108 to 153 s each on one H100.", "r²SCAN saddle search and single point, in our DFT code, 8 runs (146 atoms): 173 to 428 s each on 8 vCPUs (AMD EPYC, Intel Xeon).", "HSE06 saddle search and single point, in our DFT code, 8 runs (146 atoms): 29 to 39 s each on one H100.", "the molecule H₂ in each method, in our DFT code (2 atoms): 61 s on one H200."]}